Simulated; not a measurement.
{"material": "amorphous Al₀.₇Be₀.₃O₁.₁₆N₀.₁₃ on GaN", "family": "amorphous insulators on GaN and silicon carbide", "design": {"channel": "GaN", "host": "Al", "guest": "Be", "share": 0.3, "nitrogen": 0.1}, "what": "one periodic stack of amorphous Al₀.₇Be₀.₃O₁.₁₆N₀.₁₃ and GaN(0001), with two interfaces", "formula": "Al42Be18Ga120H18N128O78", "method": "Quenched from the melt with the learned potential PET-MAD, and partly relaxed in r²SCAN with the channel's inner planes held. The barriers use this stack's line-up, HSE06 edges for the channel, and dielectric-dependent PBE0 edges for the vibrating glass. The channel is two mirrored halves, whose backs are capped with hydrogen and face each other across a gap.", "check_against_measurements": {"summary": "Barriers for holes were compared with 18 photoemission values from three groups, mostly of simple oxides on GaN. A change of insulator within one group's values was 0.63 eV off, against 1.03 eV for predicting no change, but among the metal oxides alone it was hardly better than predicting no change. Barriers for electrons failed the same check (1.6 eV off, no better than no change), and oxynitrides, the interface's own dipole and the other properties are unchecked.", "properties": {"barrier for holes": {"bar": "missed, with an error in a change of 0.63 eV, where 0.5 was allowed and predicting no change gives 1.03", "least_change_taken_as_resolved": "0.65 eV"}}, "failed": {"barrier for electrons": "an error in a change of 1.63 eV, against a bar of 0.50 and 1.60 for predicting no change"}}, "known_limit": "Against 12 measured cases on GaN and SiC, ten of this method's conduction edges were within about 0.8 eV, as often high as low. MgO's was about 3 eV too low, and that of an oxide of Al and Ti 1.5 eV too high. So a change in the barrier for electrons between insulators was no better than predicting none.", "caveats": ["By our own rule, a cell is partly crystallised if its cations' strongest Bragg peak is over half a perfect crystal's. Glassy ones have 0.15 to 0.4 of it, and some lie between.", "The hybrid's gaps of these glasses can miss those of real films by about 2 eV either way. Silica's is 9.9 eV against a measured 8.9 (Afanas'ev and Stesmans, 2000), and MgO's barriers on GaN are 2.3 eV for holes and 0.1 for electrons, against a measured 1.2 and 2.8 (Supardan and colleagues, 2019)."], "against_photoemission": "This very pair wasn't compared. In the check's Al₂O₃ on GaN, the insulator's conduction edge over the channel's valence edge is 0.13 eV above the median of 3 series of measurements (whose values span 0.8 eV), and the barrier for holes is within 0.1 eV of the median of 2 series of measurements (whose values span 0.8 eV). Nitrogen moves the valence edge, and this design may miss by another amount.", "quench_ps": 13.8, "partly_crystallised": false, "strongest_bragg_peak_of_the_cations": 0.194, "barriers_ev": {"electrons": 1.867, "holes": 1.434}, "r2scan_gap_at_one_k_point_ev": 1.237, "largest_force_left_ev_angstrom": 0.053, "structure_from_learned_potential": {"lattice_angstrom": [[9.567, 5.524, 0.0], [-9.567, 5.524, 0.0], [0.0, 0.0, 45.069]], "sites_fractional": [["Ga", 0.0023, 0.4974, 0.6214], ["Ga", 0.1715, 0.8349, 0.6243], ["Ga", 0.0126, 0.0029, 0.6236], ["Ga", 0.1689, 0.3373, 0.6197], ["Ga", 0.338, 0.6754, 0.6206], ["Ga", 0.3402, 0.1695, 0.6225], ["Ga", 0.4933, 0.4991, 0.6232], ["Ga", 0.6706, 0.8377, 0.621], ["Ga", 0.4987, 0.001, 0.623], ["Ga", 0.6709, 0.3325, 0.6237], ["Ga", 0.8293, 0.6672, 0.627], ["Ga", 0.8341, 0.1606, 0.6199], ["N", 0.1657, 0.6673, 0.6082], ["N", 0.3327, 0.9992, 0.6075], ["N", 0.1717, 0.1705, 0.6075], ["N", 0.3343, 0.5061, 0.6069], ["N", 0.5056, 0.8401, 0.6076], ["N", 0.5091, 0.3412, 0.6085], ["N", 0.666, 0.6657, 0.6096], ["N", 0.8426, 0.9982, 0.6079], ["N", 0.6668, 0.1657, 0.608], ["N", 0.8347, 0.5034, 0.6109], ["N", 0.9987, 0.8282, 0.6108], ["N", 0.999, 0.3306, 0.6068], ["Ga", 0.1664, 0.6673, 0.5649], ["Ga", 0.3329, 0.9998, 0.5649], ["Ga", 0.1673, 0.1665, 0.5647], ["Ga", 0.3341, 0.5009, 0.5642], ["Ga", 0.5009, 0.8348, 0.5645], ["Ga", 0.5013, 0.3345, 0.5653], ["Ga", 0.6669, 0.6658, 0.5658], ["Ga", 0.8353, 0.9996, 0.5646], ["Ga", 0.6658, 0.1664, 0.5648], ["Ga", 0.8327, 0.5008, 0.566], ["Ga", 0.9995, 0.832, 0.5663], ["Ga", 0.0, 0.333, 0.564], ["N", 0.0, 0.5, 0.5507], ["N", 0.1667, 0.8333, 0.5507], ["N", 0.0, 0.0, 0.5507], ["N", 0.1667, 0.3333, 0.5507], ["N", 0.3333, 0.6667, 0.5507], ["N", 0.3333, 0.1667, 0.5507], ["N", 0.5, 0.5, 0.5507], ["N", 0.6667, 0.8333, 0.5507], ["N", 0.5, 0.0, 0.5507], ["N", 0.6667, 0.3333, 0.5507], ["N", 0.8333, 0.6667, 0.5507], ["N", 0.8333, 0.1667, 0.5507], ["Ga", 0.0, 0.5, 0.5073], ["Ga", 0.1667, 0.8333, 0.5073], ["Ga", 0.0, 0.0, 0.5073], ["Ga", 0.1667, 0.3333, 0.5073], ["Ga", 0.3333, 0.6667, 0.5073], ["Ga", 0.3333, 0.1667, 0.5073], ["Ga", 0.5, 0.5, 0.5073], ["Ga", 0.6667, 0.8333, 0.5073], ["Ga", 0.5, 0.0, 0.5073], ["Ga", 0.6667, 0.3333, 0.5073], ["Ga", 0.8333, 0.6667, 0.5073], ["Ga", 0.8333, 0.1667, 0.5073], ["N", 0.1667, 0.6667, 0.4931], ["N", 0.3333, 1.0, 0.4931], ["N", 0.1667, 0.1667, 0.4931], ["N", 0.3333, 0.5, 0.4931], ["N", 0.5, 0.8333, 0.4931], ["N", 0.5, 0.3333, 0.4931], ["N", 0.6667, 0.6667, 0.4931], ["N", 0.8333, 1.0, 0.4931], ["N", 0.6667, 0.1667, 0.4931], ["N", 0.8333, 0.5, 0.4931], ["N", 0.0, 0.8333, 0.4931], ["N", 1.0, 0.3333, 0.4931], ["Ga", 0.1667, 0.6667, 0.4497], ["Ga", 0.3333, 1.0, 0.4497], ["Ga", 0.1667, 0.1667, 0.4497], ["Ga", 0.3333, 0.5, 0.4497], ["Ga", 0.5, 0.8333, 0.4497], ["Ga", 0.5, 0.3333, 0.4497], ["Ga", 0.6667, 0.6667, 0.4497], ["Ga", 0.8333, 1.0, 0.4497], ["Ga", 0.6667, 0.1667, 0.4497], ["Ga", 0.8333, 0.5, 0.4497], ["Ga", 0.0, 0.8333, 0.4497], ["Ga", 1.0, 0.3333, 0.4497], ["N", 0.0, 0.5, 0.4355], ["N", 0.1667, 0.8333, 0.4355], ["N", 0.0, 0.0, 0.4355], ["N", 0.1667, 0.3333, 0.4355], ["N", 0.3333, 0.6667, 0.4355], ["N", 0.3333, 0.1667, 0.4355], ["N", 0.5, 0.5, 0.4355], ["N", 0.6667, 0.8333, 0.4355], ["N", 0.5, 0.0, 0.4355], ["N", 0.6667, 0.3333, 0.4355], ["N", 0.8333, 0.6667, 0.4355], ["N", 0.8333, 0.1667, 0.4355], ["Ga", 0.0, 0.5, 0.392], ["Ga", 0.1667, 0.8333, 0.392], ["Ga", 0.0, 0.0, 0.392], ["Ga", 0.1667, 0.3333, 0.392], ["Ga", 0.3333, 0.6667, 0.392], ["Ga", 0.3333, 0.1667, 0.392], ["Ga", 0.5, 0.5, 0.392], ["Ga", 0.6667, 0.8333, 0.392], ["Ga", 0.5, 0.0, 0.392], ["Ga", 0.6667, 0.3333, 0.392], ["Ga", 0.8333, 0.6667, 0.392], ["Ga", 0.8333, 0.1667, 0.392], ["N", 0.1667, 0.6667, 0.3778], ["N", 0.3333, 1.0, 0.3778], ["N", 0.1667, 0.1667, 0.3778], ["N", 0.3333, 0.5, 0.3778], ["N", 0.5, 0.8333, 0.3778], ["N", 0.5, 0.3333, 0.3778], ["N", 0.6667, 0.6667, 0.3778], ["N", 0.8333, 1.0, 0.3778], ["N", 0.6667, 0.1667, 0.3778], ["N", 0.8333, 0.5, 0.3778], ["N", 0.0, 0.8333, 0.3778], ["N", 1.0, 0.3333, 0.3778], ["H", 0.3333, 1.0, 0.3552], ["H", 0.1667, 0.1667, 0.3552], ["H", 0.3333, 0.5, 0.3552], ["H", 0.5, 0.8333, 0.3552], ["H", 0.6667, 0.6667, 0.3552], ["H", 0.6667, 0.1667, 0.3552], ["H", 0.8333, 0.5, 0.3552], ["H", 0.0, 0.8333, 0.3552], ["H", 1.0, 0.3333, 0.3552], ["Ga", 0.996, 0.5008, 0.9976], ["Ga", 0.1707, 0.838, 0.9998], ["Ga", 0.9997, 0.0055, 0.0005], ["Ga", 0.1745, 0.3399, 0.0017], ["Ga", 0.329, 0.666, 0.0036], ["Ga", 0.3316, 0.1636, 0.002], ["Ga", 0.5011, 0.5056, 1.0], ["Ga", 0.6707, 0.8397, 0.001], ["Ga", 0.5012, 0.9969, 0.9969], ["Ga", 0.666, 0.334, 0.0014], ["Ga", 0.8334, 0.6648, 0.9999], ["Ga", 0.8333, 0.1715, 0.0027], ["N", 0.1607, 0.6673, 0.0147], ["N", 0.3391, 0.9998, 0.0143], ["N", 0.1665, 0.1685, 0.0154], ["N", 0.3384, 0.5045, 0.0161], ["N", 0.4998, 0.8336, 0.0138], ["N", 0.497, 0.336, 0.0136], ["N", 0.6698, 0.6708, 0.0138], ["N", 0.8355, 0.0048, 0.0157], ["N", 0.6613, 0.163, 0.0144], ["N", 0.8342, 0.5012, 0.0151], ["N", 0.0008, 0.8366, 0.0123], ["N", 0.0048, 0.3396, 0.0137], ["Ga", 0.1646, 0.6662, 0.0577], ["Ga", 0.3347, 0.9994, 0.0575], ["Ga", 0.1664, 0.1667, 0.0581], ["Ga", 0.3344, 0.5003, 0.0586], ["Ga", 0.5004, 0.8344, 0.0575], ["Ga", 0.4996, 0.334, 0.0575], ["Ga", 0.6672, 0.6671, 0.0574], ["Ga", 0.834, 0.0006, 0.0583], ["Ga", 0.6648, 0.1653, 0.0576], ["Ga", 0.8343, 0.5004, 0.0577], ["Ga", 0.0003, 0.8338, 0.0569], ["Ga", 0.0012, 0.3353, 0.0574], ["N", 0.0, 0.5, 0.0718], ["N", 0.1667, 0.8333, 0.0718], ["N", 0.0, 0.0, 0.0718], ["N", 0.1667, 0.3333, 0.0718], ["N", 0.3333, 0.6667, 0.0718], ["N", 0.3333, 0.1667, 0.0718], ["N", 0.5, 0.5, 0.0718], ["N", 0.6667, 0.8333, 0.0718], ["N", 0.5, 0.0, 0.0718], ["N", 0.6667, 0.3333, 0.0718], ["N", 0.8333, 0.6667, 0.0718], ["N", 0.8333, 0.1667, 0.0718], ["Ga", 0.0, 0.5, 0.1153], ["Ga", 0.1667, 0.8333, 0.1153], ["Ga", 0.0, 0.0, 0.1153], ["Ga", 0.1667, 0.3333, 0.1153], ["Ga", 0.3333, 0.6667, 0.1153], ["Ga", 0.3333, 0.1667, 0.1153], ["Ga", 0.5, 0.5, 0.1153], ["Ga", 0.6667, 0.8333, 0.1153], ["Ga", 0.5, 0.0, 0.1153], ["Ga", 0.6667, 0.3333, 0.1153], ["Ga", 0.8333, 0.6667, 0.1153], ["Ga", 0.8333, 0.1667, 0.1153], ["N", 0.1667, 0.6667, 0.1295], ["N", 0.3333, 1.0, 0.1295], ["N", 0.1667, 0.1667, 0.1295], ["N", 0.3333, 0.5, 0.1295], ["N", 0.5, 0.8333, 0.1295], ["N", 0.5, 0.3333, 0.1295], ["N", 0.6667, 0.6667, 0.1295], ["N", 0.8333, 1.0, 0.1295], ["N", 0.6667, 0.1667, 0.1295], ["N", 0.8333, 0.5, 0.1295], ["N", 0.0, 0.8333, 0.1295], ["N", 1.0, 0.3333, 0.1295], ["Ga", 0.1667, 0.6667, 0.1729], ["Ga", 0.3333, 1.0, 0.1729], ["Ga", 0.1667, 0.1667, 0.1729], ["Ga", 0.3333, 0.5, 0.1729], ["Ga", 0.5, 0.8333, 0.1729], ["Ga", 0.5, 0.3333, 0.1729], ["Ga", 0.6667, 0.6667, 0.1729], ["Ga", 0.8333, 1.0, 0.1729], ["Ga", 0.6667, 0.1667, 0.1729], ["Ga", 0.8333, 0.5, 0.1729], ["Ga", 0.0, 0.8333, 0.1729], ["Ga", 1.0, 0.3333, 0.1729], ["N", 0.0, 0.5, 0.1871], ["N", 0.1667, 0.8333, 0.1871], ["N", 0.0, 0.0, 0.1871], ["N", 0.1667, 0.3333, 0.1871], ["N", 0.3333, 0.6667, 0.1871], ["N", 0.3333, 0.1667, 0.1871], ["N", 0.5, 0.5, 0.1871], ["N", 0.6667, 0.8333, 0.1871], ["N", 0.5, 0.0, 0.1871], ["N", 0.6667, 0.3333, 0.1871], ["N", 0.8333, 0.6667, 0.1871], ["N", 0.8333, 0.1667, 0.1871], ["Ga", 0.0, 0.5, 0.2305], ["Ga", 0.1667, 0.8333, 0.2305], ["Ga", 0.0, 0.0, 0.2305], ["Ga", 0.1667, 0.3333, 0.2305], ["Ga", 0.3333, 0.6667, 0.2305], ["Ga", 0.3333, 0.1667, 0.2305], ["Ga", 0.5, 0.5, 0.2305], ["Ga", 0.6667, 0.8333, 0.2305], ["Ga", 0.5, 0.0, 0.2305], ["Ga", 0.6667, 0.3333, 0.2305], ["Ga", 0.8333, 0.6667, 0.2305], ["Ga", 0.8333, 0.1667, 0.2305], ["N", 0.1667, 0.6667, 0.2447], ["N", 0.3333, 1.0, 0.2447], ["N", 0.1667, 0.1667, 0.2447], ["N", 0.3333, 0.5, 0.2447], ["N", 0.5, 0.8333, 0.2447], ["N", 0.5, 0.3333, 0.2447], ["N", 0.6667, 0.6667, 0.2447], ["N", 0.8333, 1.0, 0.2447], ["N", 0.6667, 0.1667, 0.2447], ["N", 0.8333, 0.5, 0.2447], ["N", 0.0, 0.8333, 0.2447], ["N", 1.0, 0.3333, 0.2447], ["H", 0.3333, 1.0, 0.2673], ["H", 0.1667, 0.1667, 0.2673], ["H", 0.3333, 0.5, 0.2673], ["H", 0.5, 0.8333, 0.2673], ["H", 0.6667, 0.6667, 0.2673], ["H", 0.6667, 0.1667, 0.2673], ["H", 0.8333, 0.5, 0.2673], ["H", 0.0, 0.8333, 0.2673], ["H", 1.0, 0.3333, 0.2673], ["Al", 0.1659, 0.4464, 0.8741], ["O", 0.9062, 0.6092, 0.9054], ["O", 0.5091, 0.9029, 0.8626], ["O", 0.2905, 0.6194, 0.8633], ["Be", 0.9514, 0.9317, 0.7778], ["Al", 0.0767, 0.3929, 0.7329], ["O", 0.7749, 0.3022, 0.9118], ["O", 0.4208, 0.2516, 0.8695], ["Al", 0.4155, 0.3775, 0.7882], ["O", 0.7907, 0.1972, 0.8541], ["Al", 0.7407, 0.5718, 0.8843], ["O", 0.7319, 0.9716, 0.9114], ["Al", 0.8269, 0.3474, 0.8748], ["O", 0.4602, 0.1693, 0.9218], ["O", 0.4928, 0.1098, 0.8345], ["O", 0.9807, 0.5908, 0.8085], ["Be", 0.3682, 0.123, 0.849], ["O", 0.6659, 0.5161, 0.7188], ["O", 0.1975, 0.2363, 0.7107], ["O", 0.0023, 0.0526, 0.9598], ["Al", 0.0974, 0.8293, 0.7492], ["Be", 0.605, 0.6918, 0.8434], ["Al", 0.1663, 0.1906, 0.7464], ["Al", 0.1787, 0.1792, 0.9477], ["Be", 0.9043, 0.4973, 0.7401], ["O", 0.8909, 0.0101, 0.7024], ["Be", 0.2458, 0.6857, 0.7262], ["O", 0.696, 0.8885, 0.9614], ["O", 0.1993, 0.8305, 0.9589], ["O", 0.3403, 0.2481, 0.7608], ["O", 0.2762, 0.1048, 0.9632], ["O", 0.286, 0.6226, 0.964], ["O", 0.127, 0.2759, 0.8654], ["N", 0.5073, 0.1021, 0.7715], ["O", 0.3344, 0.6928, 0.6613], ["Al", 0.9028, 0.6753, 0.7875], ["O", 0.5973, 0.5604, 0.8572], ["O", 0.7482, 0.3592, 0.7436], ["Al", 0.8007, 0.4591, 0.8172], ["O", 0.2198, 0.2022, 0.9106], ["Be", 0.1757, 0.3918, 0.7933], ["O", 0.7751, 0.296, 0.8022], ["O", 0.9907, 0.4477, 0.661], ["O", 0.9683, 0.1167, 0.8218], ["N", 0.0389, 0.8564, 0.79], ["Be", 0.5022, 0.1715, 0.8036], ["Al", 0.625, 0.3066, 0.9273], ["O", 0.9825, 0.9954, 0.8879], ["N", 0.1996, 0.0465, 0.8415], ["Be", 0.7688, 0.9918, 0.6791], ["Be", 0.0532, 0.5382, 0.6896], ["Al", 0.7974, 0.8841, 0.8893], ["O", 0.5346, 0.8334, 0.7636], ["O", 0.2024, 0.3532, 0.6603], ["O", 0.0091, 0.4681, 0.7574], ["O", 0.4567, 0.7165, 0.9198], ["O", 0.9177, 0.2766, 0.7122], ["Al", 0.4999, 0.1674, 0.6771], ["O", 0.245, 0.487, 0.9097], ["Be", 0.6951, 0.9589, 0.7788], ["Be", 0.3423, 0.8456, 0.6779], ["N", 0.1872, 0.538, 0.708], ["Al", 0.3742, 0.9062, 0.7537], ["O", 0.6827, 0.3491, 0.9625], ["O", 0.6832, 0.8462, 0.6622], ["O", 0.9285, 0.6522, 0.75], ["Be", 0.1056, 0.9058, 0.6796], ["O", 0.6303, 0.4611, 0.9138], ["Al", 0.6665, 0.6074, 0.9371], ["Al", 0.3455, 0.5267, 0.9421], ["Al", 0.8597, 0.661, 0.7094], ["O", 0.4816, 0.9667, 0.9536], ["O", 0.8226, 0.1398, 0.6606], ["Al", 0.9155, 0.3254, 0.9362], ["O", 0.7957, 0.7698, 0.7314], ["N", 0.3742, 0.8337, 0.7155], ["O", 0.469, 0.9983, 0.664], ["Al", 0.7021, 0.2154, 0.7669], ["Be", 0.0789, 0.1844, 0.8958], ["O", 0.0647, 0.7829, 0.8606], ["Al", 0.4087, 0.1501, 0.7454], ["Al", 0.057, 0.6477, 0.8841], ["O", 0.6688, 0.0001, 0.7072], ["O", 0.2696, 0.8035, 0.8197], ["O", 0.7764, 0.105, 0.7608], ["O", 0.2647, 0.3318, 0.8103], ["Be", 0.322, 0.656, 0.899], ["O", 0.7909, 0.6687, 0.6701], ["O", 0.7455, 0.8372, 0.8518], ["O", 0.0122, 0.4671, 0.8751], ["Be", 0.8939, 0.577, 0.9403], ["Al", 0.3318, 0.0018, 0.9388], ["Al", 0.108, 0.5669, 0.7887], ["O", 0.7399, 0.719, 0.9052], ["O", 0.1865, 0.8362, 0.666], ["Al", 0.1698, 0.6651, 0.9458], ["Al", 0.1508, 0.188, 0.8346], ["Al", 0.8107, 0.9544, 0.8225], ["O", 0.2642, 0.9828, 0.7437], ["O", 0.8169, 0.6436, 0.9585], ["Al", 0.115, 0.9528, 0.8777], ["N", 0.9919, 0.5104, 0.9539], ["O", 0.0188, 0.0227, 0.7505], ["Al", 0.1478, 0.8655, 0.8236], ["Al", 0.214, 0.2024, 0.6748], ["O", 0.8311, 0.1832, 0.962], ["O", 0.5015, 0.7124, 0.8222], ["O", 0.5155, 0.2242, 0.7147], ["O", 0.5073, 0.3195, 0.8106], ["Al", 0.6287, 0.6278, 0.7395], ["O", 0.5107, 0.5521, 0.9582], ["Be", 0.3462, 0.176, 0.9005], ["O", 0.1273, 0.3138, 0.761], ["N", 0.7431, 0.4356, 0.8567], ["O", 0.0827, 0.0212, 0.6627], ["Al", 0.5705, 0.8807, 0.9346], ["O", 0.9829, 0.2185, 0.9188], ["O", 0.2016, 0.7365, 0.7584], ["O", 0.6973, 0.0208, 0.8132], ["O", 0.2028, 0.7005, 0.9078], ["O", 0.0276, 0.8447, 0.7104], ["O", 0.6837, 0.2922, 0.666], ["N", 0.3687, 0.2005, 0.6627], ["O", 0.2702, 0.5653, 0.7865], ["Al", 0.8465, 0.296, 0.6771], ["Al", 0.3018, 0.5287, 0.6773], ["O", 0.7967, 0.8895, 0.7867], ["Al", 0.8919, 0.2362, 0.8188], ["O", 0.5059, 0.5521, 0.7705], ["Al", 0.8581, 0.0591, 0.9417], ["Al", 0.5378, 0.8403, 0.7202], ["Al", 0.6134, 0.0554, 0.844], ["Be", 0.9298, 0.9199, 0.7217], ["Be", 0.6458, 0.3696, 0.7225], ["Al", 0.6349, 0.6814, 0.678], ["Al", 0.3843, 0.7673, 0.841], ["Al", 0.4514, 0.6698, 0.7851], ["O", 0.2424, 0.9857, 0.904], ["O", 0.5478, 0.6868, 0.7126], ["O", 0.9311, 0.544, 0.7048], ["O", 0.739, 0.5605, 0.7999], ["O", 0.4755, 0.5463, 0.6632], ["O", 0.053, 0.3919, 0.8121], ["Al", 0.8329, 0.1006, 0.7244], ["O", 0.2344, 0.3494, 0.9624], ["Al", 0.555, 0.3855, 0.8486]]}, "structure_after_r2scan": {"lattice_angstrom": [[9.567, 5.524, 0.0], [-9.567, 5.524, 0.0], [0.0, 0.0, 45.069]], "sites_fractional": [["Ga", 0.0005, 0.4952, 0.6214], ["Ga", 0.1694, 0.8324, 0.6242], ["Ga", 0.0106, 0.0003, 0.6235], ["Ga", 0.1671, 0.335, 0.6198], ["Ga", 0.3361, 0.6726, 0.6206], ["Ga", 0.3383, 0.1672, 0.6222], ["Ga", 0.4918, 0.4972, 0.6231], ["Ga", 0.6689, 0.8352, 0.621], ["Ga", 0.497, 0.9987, 0.6229], ["Ga", 0.6687, 0.3304, 0.6238], ["Ga", 0.827, 0.6646, 0.6268], ["Ga", 0.832, 0.1582, 0.6199], ["N", 0.1641, 0.6649, 0.6082], ["N", 0.3311, 0.9967, 0.6074], ["N", 0.1699, 0.1684, 0.6074], ["N", 0.3326, 0.5037, 0.6068], ["N", 0.504, 0.8378, 0.6077], ["N", 0.5076, 0.3394, 0.6084], ["N", 0.6644, 0.6639, 0.6094], ["N", 0.8409, 0.9961, 0.6079], ["N", 0.6652, 0.1641, 0.6079], ["N", 0.8329, 0.5011, 0.6108], ["N", 0.9971, 0.8261, 0.6106], ["N", 0.9974, 0.3283, 0.6068], ["Ga", 0.1662, 0.6671, 0.565], ["Ga", 0.3328, 0.9994, 0.5649], ["Ga", 0.1671, 0.1665, 0.5647], ["Ga", 0.3338, 0.5007, 0.5643], ["Ga", 0.5007, 0.8347, 0.5646], ["Ga", 0.5014, 0.3345, 0.5653], ["Ga", 0.6667, 0.6656, 0.5657], ["Ga", 0.8352, 0.9994, 0.5648], ["Ga", 0.6655, 0.1662, 0.5649], ["Ga", 0.8325, 0.5006, 0.5661], ["Ga", 0.9993, 0.8318, 0.5663], ["Ga", 1.0, 0.3328, 0.5641], ["N", 0.0, 0.5, 0.5507], ["N", 0.1667, 0.8333, 0.5507], ["N", 0.0, 0.0, 0.5507], ["N", 0.1667, 0.3333, 0.5507], ["N", 0.3333, 0.6667, 0.5507], ["N", 0.3333, 0.1667, 0.5507], ["N", 0.5, 0.5, 0.5507], ["N", 0.6667, 0.8333, 0.5507], ["N", 0.5, 0.0, 0.5507], ["N", 0.6667, 0.3333, 0.5507], ["N", 0.8333, 0.6667, 0.5507], ["N", 0.8333, 0.1667, 0.5507], ["Ga", 0.0, 0.5, 0.5073], ["Ga", 0.1667, 0.8333, 0.5073], ["Ga", 0.0, 0.0, 0.5073], ["Ga", 0.1667, 0.3333, 0.5073], ["Ga", 0.3333, 0.6667, 0.5073], ["Ga", 0.3333, 0.1667, 0.5073], ["Ga", 0.5, 0.5, 0.5073], ["Ga", 0.6667, 0.8333, 0.5073], ["Ga", 0.5, 0.0, 0.5073], ["Ga", 0.6667, 0.3333, 0.5073], ["Ga", 0.8333, 0.6667, 0.5073], ["Ga", 0.8333, 0.1667, 0.5073], ["N", 0.1667, 0.6667, 0.4931], ["N", 0.3333, 1.0, 0.4931], ["N", 0.1667, 0.1667, 0.4931], ["N", 0.3333, 0.5, 0.4931], ["N", 0.5, 0.8333, 0.4931], ["N", 0.5, 0.3333, 0.4931], ["N", 0.6667, 0.6667, 0.4931], ["N", 0.8333, 1.0, 0.4931], ["N", 0.6667, 0.1667, 0.4931], ["N", 0.8333, 0.5, 0.4931], ["N", 0.0, 0.8333, 0.4931], ["N", 1.0, 0.3333, 0.4931], ["Ga", 0.1667, 0.6667, 0.4497], ["Ga", 0.3333, 1.0, 0.4497], ["Ga", 0.1667, 0.1667, 0.4497], ["Ga", 0.3333, 0.5, 0.4497], ["Ga", 0.5, 0.8333, 0.4497], ["Ga", 0.5, 0.3333, 0.4497], ["Ga", 0.6667, 0.6667, 0.4497], ["Ga", 0.8333, 1.0, 0.4497], ["Ga", 0.6667, 0.1667, 0.4497], ["Ga", 0.8333, 0.5, 0.4497], ["Ga", 0.0, 0.8333, 0.4497], ["Ga", 1.0, 0.3333, 0.4497], ["N", 0.0, 0.5, 0.4355], ["N", 0.1667, 0.8333, 0.4355], ["N", 0.0, 0.0, 0.4355], ["N", 0.1667, 0.3333, 0.4355], ["N", 0.3333, 0.6667, 0.4355], ["N", 0.3333, 0.1667, 0.4355], ["N", 0.5, 0.5, 0.4355], ["N", 0.6667, 0.8333, 0.4355], ["N", 0.5, 0.0, 0.4355], ["N", 0.6667, 0.3333, 0.4355], ["N", 0.8333, 0.6667, 0.4355], ["N", 0.8333, 0.1667, 0.4355], ["Ga", 0.0, 0.5, 0.392], ["Ga", 0.1667, 0.8333, 0.392], ["Ga", 0.0, 0.0, 0.392], ["Ga", 0.1667, 0.3333, 0.392], ["Ga", 0.3333, 0.6667, 0.392], ["Ga", 0.3333, 0.1667, 0.392], ["Ga", 0.5, 0.5, 0.392], ["Ga", 0.6667, 0.8333, 0.392], ["Ga", 0.5, 0.0, 0.392], ["Ga", 0.6667, 0.3333, 0.392], ["Ga", 0.8333, 0.6667, 0.392], ["Ga", 0.8333, 0.1667, 0.392], ["N", 0.1667, 0.6667, 0.3778], ["N", 0.3333, 1.0, 0.3778], ["N", 0.1667, 0.1667, 0.3778], ["N", 0.3333, 0.5, 0.3778], ["N", 0.5, 0.8333, 0.3778], ["N", 0.5, 0.3333, 0.3778], ["N", 0.6667, 0.6667, 0.3778], ["N", 0.8333, 1.0, 0.3778], ["N", 0.6667, 0.1667, 0.3778], ["N", 0.8333, 0.5, 0.3778], ["N", 0.0, 0.8333, 0.3778], ["N", 1.0, 0.3333, 0.3778], ["H", 0.3333, 1.0, 0.3552], ["H", 0.1667, 0.1667, 0.3552], ["H", 0.3333, 0.5, 0.3552], ["H", 0.5, 0.8333, 0.3552], ["H", 0.6667, 0.6667, 0.3552], ["H", 0.6667, 0.1667, 0.3552], ["H", 0.8333, 0.5, 0.3552], ["H", 0.0, 0.8333, 0.3552], ["H", 1.0, 0.3333, 0.3552], ["Ga", 0.9948, 0.4994, 0.9973], ["Ga", 0.1697, 0.8369, 0.9995], ["Ga", 0.9986, 0.0046, 0.0002], ["Ga", 0.174, 0.3388, 0.0016], ["Ga", 0.3276, 0.6647, 0.0034], ["Ga", 0.3308, 0.1623, 0.0017], ["Ga", 0.5002, 0.5047, 0.9998], ["Ga", 0.6697, 0.8389, 0.0008], ["Ga", 0.5003, 0.9958, 0.9966], ["Ga", 0.665, 0.3327, 0.0012], ["Ga", 0.832, 0.6635, 0.9996], ["Ga", 0.8323, 0.1702, 0.0024], ["N", 0.1599, 0.6664, 0.0146], ["N", 0.3383, 0.9987, 0.0142], ["N", 0.1659, 0.1673, 0.0153], ["N", 0.3376, 0.5037, 0.0161], ["N", 0.4987, 0.8326, 0.0137], ["N", 0.4961, 0.3351, 0.0135], ["N", 0.6689, 0.6701, 0.0137], ["N", 0.8348, 0.004, 0.0155], ["N", 0.6608, 0.1621, 0.0143], ["N", 0.8333, 0.5003, 0.0149], ["N", 0.9999, 0.8357, 0.0122], ["N", 0.0041, 0.3384, 0.0135], ["Ga", 0.1644, 0.6661, 0.0575], ["Ga", 0.3348, 0.9993, 0.0574], ["Ga", 0.1663, 0.1666, 0.058], ["Ga", 0.3343, 0.5003, 0.0585], ["Ga", 0.5002, 0.8344, 0.0573], ["Ga", 0.4994, 0.3339, 0.0573], ["Ga", 0.6671, 0.6671, 0.0573], ["Ga", 0.8339, 0.0006, 0.0582], ["Ga", 0.6646, 0.1651, 0.0575], ["Ga", 0.8343, 0.5004, 0.0576], ["Ga", 0.0001, 0.8336, 0.0568], ["Ga", 0.0011, 0.3352, 0.0573], ["N", 0.0, 0.5, 0.0718], ["N", 0.1667, 0.8333, 0.0718], ["N", 0.0, 0.0, 0.0718], ["N", 0.1667, 0.3333, 0.0718], ["N", 0.3333, 0.6667, 0.0718], ["N", 0.3333, 0.1667, 0.0718], ["N", 0.5, 0.5, 0.0718], ["N", 0.6667, 0.8333, 0.0718], ["N", 0.5, 0.0, 0.0718], ["N", 0.6667, 0.3333, 0.0718], ["N", 0.8333, 0.6667, 0.0718], ["N", 0.8333, 0.1667, 0.0718], ["Ga", 0.0, 0.5, 0.1153], ["Ga", 0.1667, 0.8333, 0.1153], ["Ga", 0.0, 0.0, 0.1153], ["Ga", 0.1667, 0.3333, 0.1153], ["Ga", 0.3333, 0.6667, 0.1153], ["Ga", 0.3333, 0.1667, 0.1153], ["Ga", 0.5, 0.5, 0.1153], ["Ga", 0.6667, 0.8333, 0.1153], ["Ga", 0.5, 0.0, 0.1153], ["Ga", 0.6667, 0.3333, 0.1153], ["Ga", 0.8333, 0.6667, 0.1153], ["Ga", 0.8333, 0.1667, 0.1153], ["N", 0.1667, 0.6667, 0.1295], ["N", 0.3333, 1.0, 0.1295], ["N", 0.1667, 0.1667, 0.1295], ["N", 0.3333, 0.5, 0.1295], ["N", 0.5, 0.8333, 0.1295], ["N", 0.5, 0.3333, 0.1295], ["N", 0.6667, 0.6667, 0.1295], ["N", 0.8333, 1.0, 0.1295], ["N", 0.6667, 0.1667, 0.1295], ["N", 0.8333, 0.5, 0.1295], ["N", 0.0, 0.8333, 0.1295], ["N", 1.0, 0.3333, 0.1295], ["Ga", 0.1667, 0.6667, 0.1729], ["Ga", 0.3333, 1.0, 0.1729], ["Ga", 0.1667, 0.1667, 0.1729], ["Ga", 0.3333, 0.5, 0.1729], ["Ga", 0.5, 0.8333, 0.1729], ["Ga", 0.5, 0.3333, 0.1729], ["Ga", 0.6667, 0.6667, 0.1729], ["Ga", 0.8333, 1.0, 0.1729], ["Ga", 0.6667, 0.1667, 0.1729], ["Ga", 0.8333, 0.5, 0.1729], ["Ga", 0.0, 0.8333, 0.1729], ["Ga", 1.0, 0.3333, 0.1729], ["N", 0.0, 0.5, 0.1871], ["N", 0.1667, 0.8333, 0.1871], ["N", 0.0, 0.0, 0.1871], ["N", 0.1667, 0.3333, 0.1871], ["N", 0.3333, 0.6667, 0.1871], ["N", 0.3333, 0.1667, 0.1871], ["N", 0.5, 0.5, 0.1871], ["N", 0.6667, 0.8333, 0.1871], ["N", 0.5, 0.0, 0.1871], ["N", 0.6667, 0.3333, 0.1871], ["N", 0.8333, 0.6667, 0.1871], ["N", 0.8333, 0.1667, 0.1871], ["Ga", 0.0, 0.5, 0.2305], ["Ga", 0.1667, 0.8333, 0.2305], ["Ga", 0.0, 0.0, 0.2305], ["Ga", 0.1667, 0.3333, 0.2305], ["Ga", 0.3333, 0.6667, 0.2305], ["Ga", 0.3333, 0.1667, 0.2305], ["Ga", 0.5, 0.5, 0.2305], ["Ga", 0.6667, 0.8333, 0.2305], ["Ga", 0.5, 0.0, 0.2305], ["Ga", 0.6667, 0.3333, 0.2305], ["Ga", 0.8333, 0.6667, 0.2305], ["Ga", 0.8333, 0.1667, 0.2305], ["N", 0.1667, 0.6667, 0.2447], ["N", 0.3333, 1.0, 0.2447], ["N", 0.1667, 0.1667, 0.2447], ["N", 0.3333, 0.5, 0.2447], ["N", 0.5, 0.8333, 0.2447], ["N", 0.5, 0.3333, 0.2447], ["N", 0.6667, 0.6667, 0.2447], ["N", 0.8333, 1.0, 0.2447], ["N", 0.6667, 0.1667, 0.2447], ["N", 0.8333, 0.5, 0.2447], ["N", 0.0, 0.8333, 0.2447], ["N", 1.0, 0.3333, 0.2447], ["H", 0.3333, 1.0, 0.2673], ["H", 0.1667, 0.1667, 0.2673], ["H", 0.3333, 0.5, 0.2673], ["H", 0.5, 0.8333, 0.2673], ["H", 0.6667, 0.6667, 0.2673], ["H", 0.6667, 0.1667, 0.2673], ["H", 0.8333, 0.5, 0.2673], ["H", 0.0, 0.8333, 0.2673], ["H", 1.0, 0.3333, 0.2673], ["Al", 0.1612, 0.4414, 0.8743], ["O", 0.9014, 0.6041, 0.9052], ["O", 0.5049, 0.8967, 0.8627], ["O", 0.2866, 0.6136, 0.8633], ["Be", 0.9448, 0.9259, 0.7778], ["Al", 0.0698, 0.3876, 0.7326], ["O", 0.7718, 0.2992, 0.9117], ["O", 0.4149, 0.2449, 0.8693], ["Al", 0.4082, 0.3705, 0.7883], ["O", 0.7842, 0.1919, 0.8541], ["Al", 0.7353, 0.5663, 0.8839], ["O", 0.7286, 0.9679, 0.9112], ["Al", 0.8227, 0.3429, 0.8746], ["O", 0.4571, 0.1645, 0.9214], ["O", 0.4855, 0.1017, 0.8343], ["O", 0.9716, 0.5811, 0.8082], ["Be", 0.3618, 0.1167, 0.8486], ["O", 0.6575, 0.5094, 0.7183], ["O", 0.1962, 0.2286, 0.7106], ["O", 0.0002, 0.0508, 0.9595], ["Al", 0.0895, 0.8224, 0.7491], ["Be", 0.5967, 0.6847, 0.8435], ["Al", 0.1594, 0.1834, 0.7462], ["Al", 0.1768, 0.177, 0.9475], ["Be", 0.8957, 0.4915, 0.7399], ["O", 0.887, 0.0072, 0.702], ["Be", 0.2394, 0.6802, 0.7262], ["O", 0.6938, 0.8871, 0.9612], ["O", 0.1963, 0.8276, 0.9587], ["O", 0.3332, 0.2419, 0.7609], ["O", 0.2747, 0.1028, 0.963], ["O", 0.283, 0.6201, 0.9639], ["O", 0.1233, 0.2719, 0.8654], ["N", 0.4977, 0.0931, 0.7711], ["O", 0.3305, 0.6886, 0.6613], ["Al", 0.896, 0.6689, 0.7877], ["O", 0.5893, 0.5536, 0.8574], ["O", 0.7393, 0.3525, 0.7435], ["Al", 0.7914, 0.4512, 0.817], ["O", 0.2159, 0.1983, 0.9104], ["Be", 0.1663, 0.3819, 0.7928], ["O", 0.7642, 0.2878, 0.8018], ["O", 0.9847, 0.4429, 0.6609], ["O", 0.9611, 0.1087, 0.8221], ["N", 0.0326, 0.8505, 0.7897], ["Be", 0.4954, 0.1638, 0.8035], ["Al", 0.6212, 0.3021, 0.9272], ["O", 0.9776, 0.9903, 0.8878], ["N", 0.193, 0.0409, 0.8412], ["Be", 0.7632, 0.9868, 0.6791], ["Be", 0.0472, 0.5335, 0.6895], ["Al", 0.7928, 0.8789, 0.8891], ["O", 0.5302, 0.8258, 0.7635], ["O", 0.1997, 0.3498, 0.6604], ["O", 0.0016, 0.4627, 0.7567], ["O", 0.4531, 0.7129, 0.9196], ["O", 0.9109, 0.2702, 0.7121], ["Al", 0.495, 0.1625, 0.677], ["O", 0.241, 0.4835, 0.9099], ["Be", 0.6877, 0.9513, 0.7787], ["Be", 0.3386, 0.8401, 0.6779], ["N", 0.1815, 0.5328, 0.7078], ["Al", 0.3645, 0.901, 0.7533], ["O", 0.6772, 0.3433, 0.9624], ["O", 0.68, 0.8416, 0.6621], ["O", 0.9186, 0.6458, 0.7499], ["Be", 0.101, 0.9008, 0.6796], ["O", 0.6269, 0.4568, 0.9139], ["Al", 0.6628, 0.6035, 0.9368], ["Al", 0.3432, 0.5251, 0.942], ["Al", 0.8528, 0.655, 0.7092], ["O", 0.4783, 0.9627, 0.9534], ["O", 0.8164, 0.1349, 0.6604], ["Al", 0.9127, 0.3225, 0.9359], ["O", 0.7858, 0.7634, 0.7297], ["N", 0.3683, 0.8283, 0.7154], ["O", 0.4648, 0.994, 0.6638], ["Al", 0.6932, 0.2079, 0.7665], ["Be", 0.0752, 0.1806, 0.8956], ["O", 0.0577, 0.7774, 0.8604], ["Al", 0.4006, 0.1442, 0.7452], ["Al", 0.0522, 0.6435, 0.8839], ["O", 0.6633, 0.9929, 0.7073], ["O", 0.2652, 0.8006, 0.8202], ["O", 0.769, 0.0984, 0.7608], ["O", 0.2561, 0.3238, 0.8099], ["Be", 0.3178, 0.6516, 0.8989], ["O", 0.7858, 0.6635, 0.6696], ["O", 0.7389, 0.8295, 0.8517], ["O", 0.008, 0.4634, 0.875], ["Be", 0.8899, 0.5734, 0.9399], ["Al", 0.3281, 0.9981, 0.9384], ["Al", 0.0963, 0.5536, 0.7887], ["O", 0.735, 0.714, 0.905], ["O", 0.1814, 0.8309, 0.6658], ["Al", 0.1671, 0.6625, 0.9454], ["Al", 0.143, 0.1816, 0.8345], ["Al", 0.804, 0.9466, 0.8224], ["O", 0.2556, 0.9775, 0.7429], ["O", 0.813, 0.6395, 0.9584], ["Al", 0.1096, 0.9476, 0.8774], ["N", 0.989, 0.5077, 0.9536], ["O", 0.0103, 0.0164, 0.7503], ["Al", 0.1419, 0.8606, 0.8234], ["Al", 0.2111, 0.1978, 0.6747], ["O", 0.8297, 0.1808, 0.9618], ["O", 0.4942, 0.7055, 0.822], ["O", 0.5084, 0.2173, 0.7145], ["O", 0.4996, 0.3117, 0.8107], ["Al", 0.6195, 0.6206, 0.7391], ["O", 0.508, 0.5498, 0.9581], ["Be", 0.3416, 0.1705, 0.9003], ["O", 0.1189, 0.306, 0.7602], ["N", 0.7362, 0.4293, 0.8567], ["O", 0.0794, 0.0169, 0.6625], ["Al", 0.5678, 0.8776, 0.9342], ["O", 0.979, 0.2152, 0.9184], ["O", 0.1941, 0.7319, 0.758], ["O", 0.6936, 0.017, 0.8132], ["O", 0.1984, 0.6965, 0.9075], ["O", 0.0208, 0.8381, 0.7102], ["O", 0.6789, 0.2875, 0.6659], ["N", 0.3659, 0.1973, 0.6623], ["O", 0.2608, 0.557, 0.7861], ["Al", 0.841, 0.2909, 0.6771], ["Al", 0.2992, 0.5256, 0.6776], ["O", 0.7899, 0.8828, 0.7866], ["Al", 0.88, 0.2249, 0.8182], ["O", 0.4972, 0.5445, 0.7702], ["Al", 0.8555, 0.0564, 0.9413], ["Al", 0.5313, 0.8343, 0.7205], ["Al", 0.6073, 0.0496, 0.8442], ["Be", 0.9225, 0.9139, 0.7211], ["Be", 0.6379, 0.3631, 0.7222], ["Al", 0.6311, 0.6773, 0.6783], ["Al", 0.3787, 0.7623, 0.8411], ["Al", 0.4425, 0.6622, 0.7849], ["O", 0.2382, 0.9813, 0.9036], ["O", 0.5372, 0.6787, 0.7123], ["O", 0.924, 0.5379, 0.7047], ["O", 0.7316, 0.5545, 0.7999], ["O", 0.4729, 0.5436, 0.6628], ["O", 0.0414, 0.38, 0.811], ["Al", 0.827, 0.0944, 0.7245], ["O", 0.2327, 0.3471, 0.9622], ["Al", 0.5478, 0.3794, 0.8486]]}, "definitions": "The barrier for holes is the channel's valence edge less the insulator's, and that for electrons is the insulator's conduction edge less the channel's. By our own rule, the glass's valence edge passes over one filled level for every 20 anions, which in oxides usually puts it 0.2 to 0.7 eV under the highest, and with nitrogen can put it further. Its conduction edge passes over up to as many empty levels that are spread over fewer than ten atoms.", "run_times": ["r²SCAN and HSE06 on the channel's crystal (4 atoms): 11 s on 16 vCPUs (Intel Xeon).", "melt, quench and vibrations of the glass with PET-MAD, 6 runs (137 atoms): 1,790 to 4,891 s each on 4 vCPUs (AMD EPYC, Intel Xeon).", "r²SCAN relaxation of the glass in the DFT code, 6 runs (137 atoms): 186 to 353 s each on 16 vCPUs (Intel Xeon).", "levels of the glass in the DFT code, once with HSE06 and twice with dielectric-dependent PBE0, 6 runs (137 atoms): 240 to 416 s each on 16 vCPUs (Intel Xeon).", "melt and quench of the insulator on the channel with PET-MAD, 10 runs (314 atoms): 966 to 2,227 s each on 16 vCPUs (AMD EPYC, Intel Xeon).", "r²SCAN relaxation of the stack in the DFT code, 10 runs (404 atoms): 318 to 654 s each on 16 vCPUs (Intel Xeon)."]}